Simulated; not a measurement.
{"formula": "Hf2RuPdSb2", "space_group": "I-42d", "property": "dielectric response", "method": {"name": "r²SCAN perturbation theory, at 0 K", "program": "dft"}, "notes": ["In our tests on crystals that have gaps under 1.5 eV and no Pb or Bi, the electronic permittivity was up to 40% off.", "The indices and the reflectance, at normal incidence, hold well below the gap and above the vibrations, and the polarisability is by Clausius and Mossotti's relation. A single permittivity is a mean over directions, and the single index and the reflectance follow from the mean electronic permittivity. The principal indices are listed lowest first, and the birefringence is their spread.", "Tensors have x along a and y in the plane of a and b, and a Born tensor is that of the atom at its site's listed position, with a row for each direction of the field.", "The listed frequencies are harmonic, at Γ and transverse, with each degenerate set given once. Stability away from Γ wasn't calculated.", "The static permittivity is for a cell that keeps its shape, so it leaves out any part from a piezoelectric strain.", "The values leave out spin–orbit coupling."], "caution": "Some of these results are doubtful; see the notes after them.", "values": {"static_permittivity": 22.7, "electronic_permittivity": 16.1, "ionic_permittivity": 6.65, "refractive_index": 4.01, "principal_refractive_indices": [4.003, 4.003, 4.026], "birefringence": 0.023, "reflectance_below_the_gap": 0.361, "electronic_polarisability_Å3_per_formula_unit": 24.9, "static_permittivity_tensor": [[22.5, 0, 0], [0, 22.5, 0], [0, 0, 23.2]], "electronic_permittivity_tensor": [[16.0, 0, 0], [0, 16.0, 0], [0, 0, 16.2]], "born_charges_e": [{"site": "Hf", "mean": 3.18, "tensor": [[3.06, 0, 0], [0, 3.26, 0.47], [0, 0.64, 3.21]]}, {"site": "Ru", "mean": -6.44, "tensor": [[-6.45, 0.08, 0], [-0.08, -6.45, 0], [0, 0, -6.42]]}, {"site": "Pd", "mean": -3.15, "tensor": [[-3.13, 0.03, 0], [-0.03, -3.13, 0], [0, 0, -3.2]]}, {"site": "Sb", "mean": 1.62, "tensor": [[1.71, 0, 0], [0, 1.56, 0.17], [0, 0.3, 1.6]]}], "infrared_active_frequencies_cm-1": [106, 107, 124, 128, 131, 138, 156, 157, 172, 189, 195, 200, 206, 217], "permittivity_that_each_adds": [0.1, 0.0, 0.05, 0.0, 0.09, 0.0, 0.42, 0.3, 0.0, 0.54, 0.67, 1.37, 1.28, 1.84], "other_optical_frequencies_cm-1": [97, 103, 107, 108, 128, 185, 188, 191, 192, 217], "highest_polar_longitudinal_frequency_cm-1": 245}, "structure": {"cell": {"a": 6.305, "c": 12.571}, "sites": [["Hf", "8d", 0.244, 0.25, 0.125], ["Ru", "4a", 0, 0, 0], ["Pd", "4b", 0, 0, 0.5], ["Sb", "8d", 0.7554, 0.25, 0.125]], "relaxed_in": "r²SCAN", "starting_structure": "a calculated one from the Open Quantum Materials Database"}, "ground_state": {"method": "r²SCAN", "program": "dft", "energy_above_hull_meV_per_atom": 0, "magnetic_order": "none"}, "notes_on_the_results": {"notes": ["The k-mesh may be coarse for the vibrations. It wasn't refined further, since a small error in their forces would change the static permittivity by under 4%.", "The least direct gap is only 1.21 eV in r²SCAN, whose gaps are usually too narrow, so the electronic permittivity and the figures that grow with it may be too large. In our tests r²SCAN's ε∞ was 7% above measurement in GaAs, but 29% in Cu₂O, whose band edge has d states.", "Of the 6.65 that the ions add to the mean permittivity, 1.84 comes from the vibration at 217 cm⁻¹ (kinetic energy 74% Ru and 21% Sb), 1.37 from that at 200 cm⁻¹ (54% Ru and 29% Sb) and 1.28 from that at 206 cm⁻¹ (60% Ru and 33% Sb). The lowest vibration that adds 0.1 or more is at 156 cm⁻¹ (48% Hf and 45% Sb), and adds 0.42. The polar vibrations' mean frequency, weighted by what each adds and taken over inverse squares, is 194 cm⁻¹.", "The lowest optical vibration's kinetic energy is 64% Hf and 36% Sb, and the highest one's 74% Ru and 21% Sb.", "The remaining notes are on the crystal's structure and ground state.", "Without spin–orbit coupling, a narrow gap in r²SCAN of a compound of Sb, Te, Hg or Tl can be too wide as well as too narrow."], "on_the_method": {"known_error": "In our tests against measurements, in r²SCAN, electronic permittivities over 5, in transition metals' compounds, were typically 16% too high (12 crystals), and static ones from 20 to 40 were 16% off (20, mostly measured at room temperature)."}}, "run_times": {"this_property": ["r²SCAN DFPT Γ-point phonons, permittivity and Born charges with their ground state (12 atoms, 5×5×5 k-mesh, further k-points of its own for the field's response): 1.8 min on 16 vCPUs (AMD EPYC)."]}}